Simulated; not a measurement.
{"what": "the Si 2p and O 1s XPS lines at a defect", "defect": "Si in place of Zn", "passivant": "H", "place": "2.6 Å into the amorphous InGaZn₄O₇ from interface 1, amorphous InGaZn₄O₇ under amorphous Al₂O₃", "stack": "amorphous Al₂O₃ on amorphous InGaZn₄O₇", "series": ["XPS lines: H beside an impurity on one Zn site of amorphous InGaZn₄O₇ (at Zn45) in a stack of amorphous Al₂O₃ on amorphous InGaZn₄O₇, by the impurity"], "model": "The clean cell has 273 atoms and is 11.0 × 11.0 Å in the plane. It repeats 14 Å of amorphous InGaZn₄O₇ and 11 Å of amorphous Al₂O₃, with no vacuum. The periodic stack has 14 Å of amorphous InGaZn₄O₇ and 11 Å of amorphous Al₂O₃, with two abrupt interfaces and no hydrogen. Both glasses were melted and quenched together, with walls to keep their cations from mixing, on the learned potential NEP89, and then annealed on the learned potential PET-MAD, while a restraint kept the layers from polarising along the normal. This one was chosen from 10 that r²SCAN relaxed, by their energies, gaps, built-in fields and odd coordinations. r²SCAN aged it by keeping whichever of 490 local disturbances lowered it, and relaxed its atoms and its period at a fixed area. The disorder of so small a cell leaves a built-in field of about 0.6 V/nm in the amorphous Al₂O₃, in r²SCAN. It is one model of many possible local structures.", "method": "XPS binding energies by ΔSCF in VASP 6.6.1, with plane waves to 420 eV and PAW potentials, in the screened hybrid HSE06, the meta-GGA r²SCAN and the GGA PBEsol, each self-consistent. A binding energy is the total energy with one core electron taken from one atom, less the ground state's, with the atoms held. The valence electrons relax about the hole. The hole is spherical and has no spin, and the other core electrons are frozen, so there are no multiplets, spin–orbit splittings, satellites or widths. The structures were relaxed beforehand in our DFT code's HSE06. The runs have the one k-point (¼, ¼, ¼). The electron leaves the cell, and the hole's periodic images are removed by this study's own solution of Komsa and Pasquarello's model, with the layers' calculated optical permittivities. That leaves a lone hole at its nearest interface, with the thick layer on each side going on for ever, and with any layer of under 8.5 Å between them as it is. No layer has free carriers. The defect has the lowest form that a search found near its site, from starts that were built by rule or proposed by learned potentials. It's named as it was built, and its bonds show what it became. Only a few of the added and near atoms have a hole. Most near ones were picked for a bond to an added atom or for the largest change of their potential in our DFT code, so they aren't typical. Each charge has the spin that a search for lower electronic states found in our DFT code, and keeps it with the hole. Of the charges that stayed at the defect, those given are up to three that HSE06 has lowest as the Fermi level crosses the upper half of the gap of amorphous InGaZn₄O₇, with the one at its top, and the neutral one of a bare O vacancy. None under −4 was tried, and those over +4 only for some impurities and added protons. The defect's own images are removed by that model too, with static permittivities, and its cell is lined up with the clean stack at the far atoms. The PAW files are Al_GW, Ga_d, H, In_d, O, Si_GW and Zn. VASP's warning from BRMIX comes once, as a charged cell's run starts from neutral atoms' densities, and is harmless there. Where mixing didn't settle, a run went on by direct minimisation, and any error from FEXCP is that first try's.", "known_errors": "Against measurements, this study's HSE06 values (r²SCAN's at metals) were off on average by 0.32 eV (28.4%) in 55 shifts of atoms at interfaces or defects (with the right sign in 50 of the 51 of 0.3 eV or more), 0.33 eV (12.1%) in 16 shifts between layers (with the right sign in 16 of the 16 of 0.3 eV or more) and 0.42 eV (42% of a typical shift of 1 eV) in 38 lines counted from another element's or from a metal's Fermi level. Our marks are 25% with nine right signs in ten for each of the first two groups, and 0.5 eV for the third. By those, the first misses. Without GeO₂'s values, whose miss led us to change Ge's PAW file, the first group was 0.29 eV (26.6%) off, and the first misses. 49 more measured values have no calculated one. A measured peak's assignment to a bonding is itself often inferred, and some were measured on another shell, as Ga's and Ge's 3d. Of the shifts in the first two groups, Si's 36 were 0.20 eV (10.8%) off; O's 12 were 0.50 eV (32.1%) off. As a test of the frozen core, HSE06's shifts between gas molecules were set against all-electron ΔSCF in PySCF: Si 2p was, on average over 5 shifts, 0.26 eV (12%) too large; O 1s was, on average over 15 shifts, 0.02 eV (1%) off. In r²SCAN, a cell of twice the area moved six shifts in three clean stacks by up to 0.04 eV (4% of a shift of 1 eV), and a 4 × 4 mesh of k-points by up to 0.01. A shift between two layers includes this model's interface dipole. Its error can only be judged from the band offsets, which have the functional's own error too. Over this study's defects the size checks average 0.02, 0.03 and 0.07 eV at charges 0, ±1 and ±2 (about 9, 3 and 6% of the initial-state changes), though far-reaching forms have none. At ±3 and ±4, where few have one, the correction for the defect's images averages 0.4 eV (25%). No higher charge has one, so those are the least sure. ", "notes": ["With the defect in charge +3, 5 bonds beyond the defect's own atoms have formed or broken, so the changes include a rearrangement of the stack.", "With the defect in charge +1, 8 bonds beyond the defect's own atoms have formed or broken, so the changes include a rearrangement of the stack."], "conventions": "A shift is positive where the binding energy is higher, and counts from a layer's mean line in the clean stack: O 1s from that of the amorphous InGaZn₄O₇ and O 1s from that of the amorphous Al₂O₃. A mean line is that of the layer's regular inner atoms, with their mean initial state and the mean screening of up to three of them. A shift's initial-state part is that of the core's Kohn–Sham level in the ground state, and its final-state part is the rest, which comes from how the hole is screened. Where both layers have an element, each atom's shift counts from the layer in which it lies. No shift between the two layers is given, since this model's interface dipole is probably far from a real stack's. Each binding energy is calculated as a difference from the same line in a gas, and put on an absolute scale by the measured Si 2p at 107.3 eV in SiH₄ (as given in Ozaki, arXiv:1607.05544, 2016) and O 1s at 539.9 eV in H₂O (as given in Huang, J. Chem. Theory Comput., 20, 7990, 2024). A shift uses no measured value. The valence edge of amorphous InGaZn₄O₇ is its bulk's, at the layer's middle in the clean stack, in each functional's own bands, and a crystal's includes spin–orbit coupling. Its distance from this cell's last filled level is our DFT code's, with r²SCAN's for PBEsol. A measurement from the Fermi level is higher by that level's height over the edge. An IAO charge is an atom's charge in our DFT code's intrinsic atomic orbitals, in HSE06, without the hole. Atoms keep their numbers in the clean stack. A depth counts from the plane that divides two layers, which an interface's own atoms can lie on either side of. Interface 1 is amorphous InGaZn₄O₇ under amorphous Al₂O₃. Interface 2 is amorphous InGaZn₄O₇ over amorphous Al₂O₃. Added atoms follow the last. A change is an atom's binding energy with the defect, less its own in the clean stack. Places in Å count from the defect's centre, with z across the layers. In the model of the images the defect is three Gaussian charges of either sign, at that centre and 4 Å above and below it, which add up to its own and are fitted to the far atoms' levels.", "mean_lines_of_the_clean_stack": [{"line": "O 1s", "layer": "amorphous InGaZn₄O₇", "inner_atoms": 42, "of_which_a_hole_counts_in_the_mean": 3, "shift_eV": "the zero", "O 1s binding energy from the valence edge of amorphous InGaZn₄O₇, eV": {"HSE06": 527.95, "r²SCAN": 528.76, "PBEsol": 529.07}, "standard_deviation_of_their_initial_state_shifts_in_PBEsol_eV": 0.35, "slope_of_the_layer's_initial_state_shifts_along_z_in_PBEsol_eV_per_nm": -0.35, "part of the line that is screening by the other layers, in the continuum model, eV": 0.03}, {"line": "O 1s", "layer": "amorphous Al₂O₃", "inner_atoms": 34, "of_which_a_hole_counts_in_the_mean": 3, "shift_eV": "the zero", "standard_deviation_of_their_initial_state_shifts_in_PBEsol_eV": 0.35, "slope_of_the_layer's_initial_state_shifts_along_z_in_PBEsol_eV_per_nm": 0.39, "part of the line that is screening by the other layers, in the continuum model, eV": -0.05}], "the_same_atoms_in_the_clean_stack": [{"atom": "O122", "place": "2.9 Å into the amorphous InGaZn₄O₇ from interface 1", "bonds_angstrom": {"Zn28": 1.937, "Zn61": 2.002, "Zn23": 2.039, "In22": 2.135}, "iao_charge": -1.24, "O 1s shift, eV": {"HSE06": -0.48, "r²SCAN": -0.42, "PBEsol": -0.35}, "parts_of_PBEsol's_shift_eV": {"initial_state": -0.49, "final_state": 0.14}}, {"atom": "O142", "place": "1.4 Å into the amorphous InGaZn₄O₇ from interface 1", "bonds_angstrom": {"Zn48": 1.925, "Zn62": 1.941, "Zn45": 1.976, "Zn63": 2.279}, "iao_charge": -1.35, "O 1s shift, eV": {"HSE06": -0.48, "r²SCAN": -0.4, "PBEsol": -0.34}, "parts_of_PBEsol's_shift_eV": {"initial_state": -0.44, "final_state": 0.1}}, {"atom": "O249", "place": "3.8 Å into the amorphous InGaZn₄O₇ from interface 1", "bonds_angstrom": {"Ga8": 1.826, "Zn55": 1.933, "Zn45": 2.076}, "bond_angles_degrees": [110, 110, 117], "iao_charge": -1.09, "O 1s shift, eV": {"HSE06": -0.11, "r²SCAN": -0.08, "PBEsol": -0.1}, "parts_of_PBEsol's_shift_eV": {"initial_state": -0.27, "final_state": 0.17}}], "with_the_defect": [{"charge": "+3", "net_spin_moment_mu_B": 0, "Fermi levels at which our DFT code's HSE06 has it lowest of the charges that stayed at the defect, in eV over the valence edge of amorphous InGaZn₄O₇ where that layer comes nearest, in a gap of 2.47 eV": [0.0, 2.38], "place": "2.3 Å into the amorphous InGaZn₄O₇ from interface 1", "new_bonds_angstrom": {"Zn40–O136": 2.29, "Zn61–O228": 2.08, "O102–Si274": 1.69, "O122–H275": 0.96, "O142–Si274": 1.65, "O219–Si274": 1.63, "O249–Si274": 1.68}, "broken_bonds_angstrom": {"Zn61–O122": 3.54, "Zn63–O142": 2.77, "Zn64–O219": 2.55}, "atoms_with_a_hole": [{"atom": "Si274", "which": "added", "place": "2.6 Å into the amorphous InGaZn₄O₇ from interface 1", "bonds_angstrom": {"O219": 1.633, "O142": 1.647, "O249": 1.684, "O102": 1.686}, "iao_charge": 1.65, "Si 2p binding energy from the valence edge of amorphous InGaZn₄O₇, eV": {"HSE06": 101.25, "r²SCAN": 101.92, "PBEsol": 101.82}}, {"atom": "O122", "which": "bonded to the added H", "place": "2.9 Å into the amorphous InGaZn₄O₇ from interface 1", "bonds_angstrom": {"H275": 0.962, "Zn28": 1.96, "Zn23": 2.091, "In22": 2.222}, "iao_charge": -0.97, "O 1s shift, eV": {"HSE06": 2.41, "r²SCAN": 2.39, "PBEsol": 2.19}, "parts_of_PBEsol's_shift_eV": {"initial_state": 1.24, "final_state": 0.95}, "change_eV": {"HSE06": 2.89, "r²SCAN": 2.81, "PBEsol": 2.54}, "parts_of_PBEsol's_change_eV": {"initial_state": 1.72, "final_state": 0.82}}, {"atom": "O142", "which": "bonded to the added Si", "place": "1.5 Å into the amorphous InGaZn₄O₇ from interface 1", "bonds_angstrom": {"Si274": 1.647, "Zn48": 2.052, "Zn62": 2.09}, "bond_angles_degrees": [116, 120, 123], "iao_charge": -1.09, "O 1s shift, eV": {"HSE06": 1.67, "r²SCAN": 1.64, "PBEsol": 1.51}, "parts_of_PBEsol's_shift_eV": {"initial_state": 0.96, "final_state": 0.55}, "change_eV": {"HSE06": 2.15, "r²SCAN": 2.04, "PBEsol": 1.84}, "parts_of_PBEsol's_change_eV": {"initial_state": 1.4, "final_state": 0.44}}, {"atom": "O249", "which": "bonded to the added Si", "place": "3.7 Å into the amorphous InGaZn₄O₇ from interface 1", "bonds_angstrom": {"Si274": 1.684, "Ga8": 1.897, "Zn55": 2.073}, "bond_angles_degrees": [111, 116, 116], "iao_charge": -0.95, "O 1s shift, eV": {"HSE06": 2.21, "r²SCAN": 2.16, "PBEsol": 1.96}, "parts_of_PBEsol's_shift_eV": {"initial_state": 1.32, "final_state": 0.64}, "change_eV": {"HSE06": 2.32, "r²SCAN": 2.24, "PBEsol": 2.06}, "parts_of_PBEsol's_change_eV": {"initial_state": 1.59, "final_state": 0.47}}], "near_atoms_angstrom": {"O219": [0.73, -0.82, -1.16], "Zn62": [0.58, 1.44, 1.15], "Zn28": [-1.53, -0.83, -1.18], "O81": [0.12, 2.22, -0.55], "Si274": [2.1, -1.03, -0.29], "H275": [-2.1, 1.03, 0.29], "O142": [2.24, 0.24, 0.75], "O122": [-2.28, 0.9, -0.65], "O239": [-0.84, 0.23, 2.4], "O118": [0.86, -1.78, 1.98], "O123": [-2.14, -1.85, 0.38], "Zn23": [-1.38, 2.34, -1.86], "Zn61": [-2.36, -1.08, 2.29], "O102": [2.41, -2.65, 0.09], "O249": [3.36, -0.86, -1.39], "Zn38": [2.53, -2.63, 2.16], "O116": [-2.86, 2.04, 2.51], "In22": [-4.27, 1.73, -1.2], "O197": [-3.59, 3.34, 0.0]}, "PBEsol's initial-state changes of the near atoms' lines, with no hole, eV": {"O219 1s": 1.24, "Zn62 2p": 1.3, "Zn28 2p": 1.27, "O81 1s": 1.0, "O142 1s": 1.4, "O122 1s": 1.72, "O239 1s": 0.85, "O118 1s": 0.27, "O123 1s": 0.93, "Zn23 2p": 0.76, "Zn61 2p": 1.29, "O102 1s": 1.38, "O249 1s": 1.59, "Zn38 2p": 0.63, "O116 1s": 0.51, "In22 3d": 0.89, "O197 1s": 0.68}}, {"charge": "+1", "net_spin_moment_mu_B": 0, "Fermi levels at which our DFT code's HSE06 has it lowest of the charges that stayed at the defect, in eV over the valence edge of amorphous InGaZn₄O₇ where that layer comes nearest, in a gap of 2.47 eV": [2.39, 2.47], "place": "2.6 Å into the amorphous InGaZn₄O₇ from interface 1", "new_bonds_angstrom": {"In12–In14": 2.85, "Zn40–O136": 2.24, "O88–Si274": 1.64, "O102–Si274": 1.67, "O142–H275": 0.98, "O219–Si274": 1.58, "O249–Si274": 1.65}, "broken_bonds_angstrom": {"In12–O108": 3.15, "In14–O90": 3.02, "Zn28–O219": 3.48, "Zn41–O88": 3.1, "Zn43–O89": 2.75, "Zn64–O219": 3.26}, "atoms_with_a_hole": [{"atom": "Si274", "which": "added", "place": "3.4 Å into the amorphous InGaZn₄O₇ from interface 1", "bonds_angstrom": {"O219": 1.579, "O88": 1.643, "O249": 1.651, "O102": 1.668}, "iao_charge": 1.62, "Si 2p binding energy from the valence edge of amorphous InGaZn₄O₇, eV": {"HSE06": 100.61, "r²SCAN": 101.32, "PBEsol": 101.27}}, {"atom": "O122", "which": "4.7 Å from the defect's centre", "place": "2.8 Å into the amorphous InGaZn₄O₇ from interface 1", "bonds_angstrom": {"Zn28": 1.911, "Zn61": 2.004, "Zn23": 2.056, "In22": 2.146}, "iao_charge": -1.24, "O 1s shift, eV": {"HSE06": -0.17, "r²SCAN": -0.13, "PBEsol": -0.06}, "parts_of_PBEsol's_shift_eV": {"initial_state": -0.16, "final_state": 0.1}, "change_eV": {"HSE06": 0.31, "r²SCAN": 0.29, "PBEsol": 0.28}, "parts_of_PBEsol's_change_eV": {"initial_state": 0.33, "final_state": -0.05}}, {"atom": "O142", "which": "bonded to the added H", "place": "1.2 Å into the amorphous InGaZn₄O₇ from interface 1", "bonds_angstrom": {"H275": 0.976, "Zn48": 1.934, "Zn62": 1.965}, "bond_angles_degrees": [97, 114, 146], "iao_charge": -1.08, "O 1s shift, eV": {"HSE06": 1.23, "r²SCAN": 1.26, "PBEsol": 1.14}, "parts_of_PBEsol's_shift_eV": {"initial_state": 0.26, "final_state": 0.88}, "change_eV": {"HSE06": 1.71, "r²SCAN": 1.66, "PBEsol": 1.47}, "parts_of_PBEsol's_change_eV": {"initial_state": 0.7, "final_state": 0.77}}, {"atom": "O249", "which": "bonded to the added Si", "place": "3.9 Å into the amorphous InGaZn₄O₇ from interface 1", "bonds_angstrom": {"Si274": 1.651, "Ga8": 1.898, "Zn55": 2.169}, "bond_angles_degrees": [87, 130, 141], "iao_charge": -0.97, "O 1s shift, eV": {"HSE06": 1.98, "r²SCAN": 1.95, "PBEsol": 1.78}, "parts_of_PBEsol's_shift_eV": {"initial_state": 1.11, "final_state": 0.67}, "change_eV": {"HSE06": 2.09, "r²SCAN": 2.03, "PBEsol": 1.88}, "parts_of_PBEsol's_change_eV": {"initial_state": 1.38, "final_state": 0.5}}], "near_atoms_angstrom": {"O219": [-0.76, 0.28, -0.69], "Si274": [0.09, -1.05, -0.72], "H275": [-0.09, 1.05, 0.72], "O249": [1.62, -0.73, -1.26], "O142": [0.14, 1.68, 1.44], "O102": [0.4, -2.17, 0.47], "O118": [-1.27, -0.98, 2.3], "O88": [-0.61, -2.21, -1.66], "In14": [-0.44, 1.52, -2.57], "Zn48": [1.86, 1.37, 2.25], "O96": [2.87, 1.54, 0.5], "Zn62": [-1.65, 2.48, 1.63], "Zn63": [1.71, 3.01, 0.03], "O128": [0.47, 3.18, -1.61], "Zn31": [2.25, -2.82, -0.17], "Ga3": [-0.89, -3.58, -0.17], "Zn55": [1.09, -1.77, -3.09], "Zn64": [-1.96, -1.68, -3.01], "O81": [-2.02, 3.42, 0.02], "O122": [-4.35, 1.67, -0.17]}, "PBEsol's initial-state changes of the near atoms' lines, with no hole, eV": {"O219 1s": 0.28, "O249 1s": 1.38, "O142 1s": 0.7, "O102 1s": 1.39, "O118 1s": -0.3, "O88 1s": 1.19, "In14 3d": 0.09, "Zn48 2p": 0.37, "O96 1s": 0.63, "Zn62 2p": 0.23, "Zn63 2p": 0.45, "O128 1s": -0.1, "Zn31 2p": 0.88, "Ga3 2p": 0.8, "Zn55 2p": 1.08, "Zn64 2p": 0.42, "O81 1s": 0.26}}], "agreement_of_the_functionals_on_the_changes": {"margin": 0.1, "all methods": {"on_each_atom's_sign": {"agree": 6, "disagree": 0}, "on_each_pair's_order": {"agree": 14, "disagree": 0, "too_close_to_tell": 1}}, "r²SCAN against HSE06": {"on_each_atom's_sign": {"agree": 6, "disagree": 0}, "on_each_pair's_order": {"agree": 14, "disagree": 0, "too_close_to_tell": 1}, "mean_difference": -0.0667, "mean_absolute_difference_as_percent_of_the_mean_size": 3.5, "mean_absolute_difference_in_changes_between_atoms_as_percent_of_their_mean_size": 3.8}, "PBEsol against HSE06": {"on_each_atom's_sign": {"agree": 6, "disagree": 0}, "on_each_pair's_order": {"agree": 14, "disagree": 0, "too_close_to_tell": 1}, "mean_difference": -0.233, "mean_absolute_difference_as_percent_of_the_mean_size": 12.2, "mean_absolute_difference_in_changes_between_atoms_as_percent_of_their_mean_size": 13.0}}, "median minutes for one hole on 32 CPUs, with each functional starting from the last one's orbitals": {"PBEsol": 7.3, "r²SCAN": 6.7, "HSE06": 53.1}, "run_times": ["single points of the ground state in VASP, in PBEsol, then r²SCAN, then HSE06, 3 runs (273 to 274 atoms): 5,150 to 6,025 s each on 32 vCPUs (AMD EPYC, Intel Xeon).", "single points with a core hole in VASP, in PBEsol, then r²SCAN, then HSE06, 17 runs (273 to 274 atoms): 2,966 to 10,407 s each on 32 vCPUs (AMD EPYC, Intel Xeon)."]}